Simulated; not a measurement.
{"material": "amorphous SiO₂/largely crystalline HfO₂ with an oxide layer of 50% C and 50% Sr", "family": "dipole layers between amorphous silica and largely crystalline hafnia", "design": {"dopant": "C", "codopant": "Sr", "share": 50}, "added_cations_1e14_per_cm2": {"C": 3.63, "Sr": 3.63}, "method": "Learned potentials made this structure. NEP89 quenched the two films, and PET-MAD relaxed them, and then, with every mass set to 25 u, melted the middle of the stack at 5000 K, held it at 3200 K for 4.5 ps, cooled it to 1400 K in 9 ps and then to 100 K, and relaxed it. r²SCAN at 500 eV (PAW, Γ point, dipole correction) then relaxed it for up to 12 steps, towards 0.12 eV/Å. Atoms tagged 0 stayed where the potentials put them, and those tagged 2 moved as one body. The undoped stacks' and crystalline oxides' values were calculated beforehand in the DFT code, with the same PAW files. A threshold shift is the vacuum step of a blank, which is the same stack with a layer of HfO₂, less this stack's. In trials with C alone, no chain of bonds joined the silica to the hafnia in 12 of 16 cells. The shift of such a cell is that of two separate faces with the oxide between them, and not of a bonded gate stack. About half of the carbon was free CO₂.", "check_against_measurements": "This method missed its check: for six elements, differences between mean shifts were 0.32 V off, where 0.25 was allowed and predicting no change gives 0.44. That supports a large change's direction, and not its size. The other quantities are unchecked. No measured shift was compared for C. Measured with Sr alone, in other stacks: the most negative of five caps of unknown dose (Kirsch et al., Applied Physics Letters, 2008), whose shifts were 0.25 to 0.6 V in size (Sivasubramani et al., VLSI Symposium 2007).", "limits": "There is no silicon channel, gate metal or fixed charge, and the layer was put at the interface by hand. The potentials have no explicit long-range electrostatics. PET-MAD's energies favour large dipoles more than r²SCAN's do, so it probably exaggerates differences between layers. The slab's free faces can set its gap. The melt's height is fixed by an assumed volume for each oxide, which the added thickness mostly repeats.", "note": "This is one small glass. Its step scatters from glass to glass by 0.6 to 1.2 V, depending on the layer, so only the mean of many is a prediction. A state's shares are as the DFT code divides it among the atoms, and another division would give other shares.", "zero_of_the_shifts": "The blank only adds HfO₂ to HfO₂, which should shift nothing, yet its vacuum step lies 0.26 ± 0.05 V from that of the stack with no layer, for an unknown cause. So the zero of these shifts is unsure by about that much, and those from the blank were mostly more negative than the measured ones.", "threshold_shift_of_all_cells_V": {"mean": -0.908, "standard_error": 0.102, "cells": 125, "mean_from_the_stack_with_no_layer": -0.639}, "r2SCAN": {"vacuum_step_hafnia_less_silica_eV": -0.41, "slab_gap_eV": 4.363, "highest_filled_state_shares": {"Si": 0.0, "O": 0.95, "Hf": 0.04, "Sr": 0.0, "C": 0.0}, "lowest_empty_state_shares": {"Si": 0.0, "O": 0.41, "Hf": 0.59, "Sr": 0.0, "C": 0.0}, "threshold_shift_V": -1.283, "largest_force_left_eV_per_angstrom": 0.11, "dopants": {"C": {"effective_coordination_number": 2.9, "oxygen_bond_angstrom": 1.278, "share_of_its_oxygens_on_Si": 0.0, "share_of_its_oxygens_on_Hf": 0.75}, "Sr": {"effective_coordination_number": 5.75, "oxygen_bond_angstrom": 2.584, "share_of_its_oxygens_on_Si": 0.48, "share_of_its_oxygens_on_Hf": 0.6}}, "Si_O_Si_bridges": 43, "oxygens_on_one_Si": 10, "O_O_bonds": 0}, "structure_from_the_learned_potentials": {"cell_angstrom": [10.5, 10.5, 30.0], "elements": "Si O O O O O Si O O O O O Si Si O Si O O O Si O O O Si O Si Si Si O O Si Si O Si Si Si O O O Si Si O Si O O Si O O O O O Si O Si O O O O Si O Si O Si O O O O O O O O O O O O O O O Hf Hf O O O O O Hf Hf Hf Hf O O O O O O O Hf O Hf Hf O Hf O Hf Hf O O O O O Hf O O O O O O Hf O O O Hf O O Hf Hf O Hf O O Hf O Hf Hf O Hf O O O O O O Hf Hf O O O Sr O C O O O Sr C O Sr O O C O O Sr C", "tags": "11011111001111111000010010000111011000100000100000101010101000101110011111122212122121211121221121222221222111211212211212111112221221221112221111111111111111111111", "positions_angstrom": [[10.154, 1.22, 12.059], [1.476, 6.186, 13.022], [5.498, 1.942, 7.984], [5.416, 8.104, 12.138], [8.713, 1.76, 12.689], [3.64, 8.088, 10.112], [2.635, 6.911, 9.609], [2.488, 2.517, 14.758], [8.62, 5.064, 6.884], [3.021, 6.167, 8.19], [3.61, 1.479, 12.637], [7.995, 3.849, 11.375], [5.003, 8.742, 10.73], [7.428, 2.813, 12.516], [4.196, 5.916, 13.032], [7.111, 7.816, 15.147], [6.357, 5.799, 11.61], [2.45, 4.68, 5.981], [6.457, 4.384, 8.213], [3.416, 8.642, 6.445], [3.221, 0.674, 7.624], [8.146, 5.762, 9.503], [1.993, 8.897, 7.241], [6.089, 3.212, 7.162], [8.072, 8.704, 14.189], [8.752, 9.887, 7.506], [2.376, 6.126, 6.676], [6.188, 8.374, 7.996], [5.011, 3.895, 6.158], [3.95, 1.889, 10.118], [2.765, 5.549, 12.406], [4.7, 1.331, 11.465], [9.232, 0.253, 6.207], [7.864, 5.498, 11.103], [8.722, 5.975, 17.245], [0.744, 7.982, 7.768], [3.233, 3.182, 7.977], [9.786, 8.64, 7.679], [1.149, 7.552, 9.304], [7.53, 5.58, 8.0], [8.826, 3.444, 6.785], [0.48, 1.343, 7.824], [0.002, 1.269, 6.265], [3.533, 9.895, 5.415], [2.62, 5.77, 10.754], [3.462, 3.5, 6.377], [7.404, 2.807, 6.314], [4.726, 8.61, 7.378], [8.807, 0.345, 8.826], [3.287, 2.171, 5.471], [6.371, 6.681, 14.198], [3.953, 1.818, 8.526], [10.147, 10.265, 12.729], [2.821, 0.724, 6.018], [2.645, 3.91, 12.45], [9.991, 2.781, 5.858], [6.088, 2.075, 11.917], [9.069, 2.975, 8.327], [5.602, 6.645, 12.766], [6.768, 6.92, 7.578], [9.789, 1.638, 8.884], [0.836, 6.633, 6.838], [2.436, 2.467, 13.169], [7.237, 9.408, 7.332], [4.952, 10.306, 11.055], [10.201, 1.722, 10.463], [0.958, 2.041, 12.57], [3.229, 7.18, 5.764], [1.272, 0.677, 5.504], [9.026, 6.194, 11.916], [3.399, 6.501, 18.719], [6.147, 8.516, 9.598], [8.529, 5.636, 20.929], [8.542, 1.585, 20.974], [2.266, 3.597, 19.452], [9.968, 5.351, 24.536], [1.911, 5.356, 24.575], [7.479, 3.608, 22.767], [9.115, 3.25, 15.178], [0.763, 0.101, 24.156], [3.652, 0.046, 15.98], [10.005, 3.6, 22.579], [1.912, 8.85, 24.575], [5.5, 8.401, 19.098], [4.713, 5.362, 24.517], [9.715, 0.122, 20.445], [3.343, 8.855, 23.041], [0.368, 3.532, 20.527], [0.057, 9.115, 17.848], [4.056, 6.042, 16.647], [4.714, 1.862, 24.519], [8.174, 6.904, 16.013], [10.005, 7.102, 22.579], [4.754, 7.107, 22.558], [9.403, 3.603, 19.336], [7.726, 0.617, 15.583], [8.596, 5.358, 23.063], [1.493, 0.012, 17.85], [8.596, 1.858, 23.063], [0.763, 7.103, 24.158], [7.481, 7.11, 22.768], [6.004, 0.11, 24.151], [4.713, 8.86, 24.515], [9.315, 10.227, 14.607], [0.765, 3.602, 24.158], [2.225, 0.102, 22.757], [4.753, 3.606, 22.562], [10.293, 1.524, 15.446], [5.771, 5.428, 20.131], [3.46, 5.401, 21.031], [6.006, 3.609, 24.15], [0.68, 5.482, 20.573], [3.38, 8.899, 20.886], [7.153, 5.36, 24.58], [4.055, 3.445, 18.229], [2.228, 3.606, 22.76], [9.968, 8.858, 24.535], [4.943, 9.451, 17.458], [6.204, 2.889, 20.001], [1.915, 1.852, 24.575], [7.409, 2.5, 16.699], [6.006, 7.11, 24.147], [3.578, 1.78, 20.908], [9.202, 10.268, 18.512], [4.543, 7.095, 20.324], [7.531, 4.359, 19.737], [4.077, 0.241, 18.789], [3.344, 1.855, 23.043], [7.156, 1.862, 24.585], [7.477, 0.112, 22.769], [4.41, 3.729, 20.413], [7.153, 8.861, 24.581], [3.344, 5.357, 23.043], [1.744, 1.18, 16.111], [2.225, 7.105, 22.756], [8.595, 8.861, 23.062], [8.794, 8.825, 20.978], [0.881, 1.334, 20.363], [0.663, 8.792, 19.822], [4.752, 0.108, 22.562], [9.973, 1.852, 24.532], [10.004, 0.098, 22.576], [10.023, 7.057, 20.46], [2.585, 0.092, 20.003], [6.388, 0.636, 17.382], [7.282, 3.365, 14.044], [7.429, 5.265, 17.935], [6.107, 0.495, 20.402], [3.807, 9.039, 14.274], [3.627, 6.854, 17.491], [10.234, 9.047, 15.844], [2.079, 2.804, 17.385], [9.493, 4.795, 16.428], [9.988, 6.675, 14.083], [7.172, 1.237, 16.583], [1.933, 10.238, 14.656], [0.173, 4.446, 11.564], [9.605, 6.965, 18.265], [9.987, 4.175, 13.825], [3.18, 9.853, 14.889], [3.385, 8.1, 17.192], [6.149, 8.578, 16.131], [5.598, 4.31, 16.233], [2.778, 3.275, 18.313]]}, "structure_after_r2SCAN": {"cell_angstrom": [10.5, 10.5, 30.0], "elements": "Si O O O O O Si O O O O O Si Si O Si O O O Si O O O Si O Si Si Si O O Si Si O Si Si Si O O O Si Si O Si O O Si O O O O O Si O Si O O O O Si O Si O Si O O O O O O O O O O O O O O O Hf Hf O O O O O Hf Hf Hf Hf O O O O O O O Hf O Hf Hf O Hf O Hf Hf O O O O O Hf O O O O O O Hf O O O Hf O O Hf Hf O Hf O O Hf O Hf Hf O Hf O O O O O O Hf Hf O O O Sr O C O O O Sr C O Sr O O C O O Sr C", "tags": "11011111001111111000010010000111011000100000100000101010101000101110011111122212122121211121221121222221222111211212211212111112221221221112221111111111111111111111", "positions_angstrom": [[10.132, 1.178, 11.979], [1.453, 6.086, 12.968], [5.498, 1.942, 7.984], [5.285, 7.959, 12.055], [8.68, 1.735, 12.588], [3.588, 8.142, 10.025], [2.617, 6.923, 9.59], [2.461, 2.55, 14.686], [8.62, 5.064, 6.884], [3.021, 6.167, 8.19], [3.651, 1.483, 12.638], [8.004, 3.808, 11.228], [4.955, 8.714, 10.695], [7.409, 2.79, 12.364], [4.188, 5.688, 12.96], [6.93, 7.812, 14.893], [6.318, 5.714, 11.448], [2.45, 4.68, 5.981], [6.457, 4.384, 8.213], [3.416, 8.642, 6.445], [3.221, 0.674, 7.624], [8.197, 5.774, 9.462], [1.993, 8.897, 7.241], [6.089, 3.212, 7.162], [7.822, 8.724, 13.898], [8.752, 9.887, 7.506], [2.376, 6.126, 6.676], [6.188, 8.374, 7.996], [5.011, 3.895, 6.158], [3.906, 1.833, 10.107], [2.729, 5.45, 12.338], [4.688, 1.291, 11.434], [9.232, 0.253, 6.207], [7.859, 5.463, 11.034], [8.414, 5.967, 16.957], [0.744, 7.982, 7.768], [3.233, 3.182, 7.977], [9.786, 8.64, 7.679], [1.123, 7.538, 9.299], [7.53, 5.58, 8.0], [8.826, 3.444, 6.785], [0.48, 1.343, 7.824], [0.002, 1.269, 6.265], [3.533, 9.895, 5.415], [2.649, 5.777, 10.715], [3.462, 3.5, 6.377], [7.404, 2.807, 6.314], [4.726, 8.61, 7.378], [8.807, 0.345, 8.826], [3.287, 2.171, 5.471], [6.303, 6.552, 14.039], [3.953, 1.818, 8.526], [10.004, 10.181, 12.493], [2.821, 0.724, 6.018], [2.561, 3.82, 12.295], [9.991, 2.781, 5.858], [6.091, 2.044, 11.758], [9.069, 2.975, 8.327], [5.538, 6.495, 12.628], [6.768, 6.92, 7.578], [9.789, 1.638, 8.884], [0.836, 6.633, 6.838], [2.404, 2.416, 13.102], [7.237, 9.408, 7.332], [4.939, 10.26, 11.077], [10.222, 1.763, 10.428], [0.949, 1.934, 12.525], [3.229, 7.18, 5.764], [1.272, 0.677, 5.504], [8.986, 6.145, 11.892], [3.001, 6.503, 18.244], [6.133, 8.513, 9.594], [8.012, 5.665, 20.508], [8.023, 1.607, 20.526], [1.771, 3.704, 19.08], [9.424, 5.378, 24.104], [1.367, 5.384, 24.144], [6.935, 3.636, 22.336], [8.955, 3.195, 15.022], [0.219, 0.129, 23.724], [3.388, -0.006, 15.627], [9.462, 3.628, 22.147], [1.368, 8.878, 24.144], [5.111, 8.404, 18.752], [4.169, 5.39, 24.085], [9.226, 0.151, 20.022], [2.8, 8.883, 22.609], [-0.114, 3.546, 20.139], [-0.311, 9.049, 17.524], [3.693, 5.991, 16.193], [4.17, 1.89, 24.087], [8.046, 7.009, 15.77], [9.461, 7.13, 22.148], [4.21, 7.135, 22.127], [8.937, 3.651, 18.938], [7.529, 0.632, 15.316], [8.052, 5.386, 22.632], [1.179, -0.067, 17.543], [8.052, 1.886, 22.631], [0.22, 7.131, 23.726], [6.938, 7.138, 22.336], [5.46, 0.138, 23.719], [4.169, 8.887, 24.083], [9.104, 10.187, 14.334], [0.221, 3.63, 23.726], [1.681, 0.13, 22.326], [4.209, 3.633, 22.131], [10.115, 1.444, 15.203], [5.284, 5.432, 19.69], [2.965, 5.44, 20.6], [5.462, 3.637, 23.719], [0.182, 5.495, 20.253], [2.901, 8.906, 20.448], [6.609, 5.388, 24.148], [3.48, 3.408, 17.773], [1.684, 3.633, 22.329], [9.425, 8.886, 24.103], [4.632, 9.429, 17.097], [5.681, 2.904, 19.52], [1.371, 1.879, 24.143], [7.14, 2.489, 16.448], [5.462, 7.138, 23.716], [3.063, 1.824, 20.467], [8.85, 10.265, 18.047], [4.062, 7.104, 19.915], [7.044, 4.359, 19.33], [3.686, 0.224, 18.396], [2.801, 1.883, 22.612], [6.612, 1.889, 24.154], [6.934, 0.139, 22.337], [3.904, 3.754, 19.978], [6.609, 8.889, 24.149], [2.8, 5.385, 22.611], [1.53, 1.123, 15.879], [1.681, 7.133, 22.324], [8.052, 8.889, 22.63], [8.272, 8.866, 20.543], [0.387, 1.363, 19.942], [0.199, 8.835, 19.505], [4.208, 0.136, 22.13], [9.429, 1.88, 24.1], [9.46, 0.126, 22.144], [9.549, 7.071, 20.097], [2.135, 0.104, 19.569], [6.067, 0.621, 17.024], [7.183, 3.377, 13.851], [7.054, 5.295, 17.534], [5.631, 0.509, 20.014], [3.548, 9.07, 13.853], [3.288, 6.831, 17.021], [10.081, 8.974, 15.49], [1.413, 2.803, 17.102], [9.256, 4.817, 16.191], [9.966, 6.612, 14.04], [6.908, 1.231, 16.289], [1.722, 10.343, 14.231], [0.137, 4.384, 11.482], [9.281, 6.961, 17.968], [9.92, 4.069, 13.699], [2.927, 9.878, 14.485], [3.109, 8.082, 16.704], [5.89, 8.542, 15.817], [5.159, 4.169, 15.866], [2.207, 3.309, 17.938]]}, "run_times": ["melt and quench of 2 cells with the learned potential PET-MAD, 64 runs (164 atoms): 3,120 to 6,365 s each on 4 vCPUs (AMD EPYC, Intel Xeon).", "r²SCAN relaxation, 126 runs (164 atoms): 110 to 1,113 s each on 16 vCPUs (AMD EPYC, Intel Xeon).", "HSE06 single point, 4 runs (164 atoms): 417 to 576 s each on 16 vCPUs (AMD EPYC)."]}